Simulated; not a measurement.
{"formula": "CaBi2RuO6", "space_group": "C2", "property": "band gap and magnetic moments under pressure", "method": {"name": "r²SCAN, from cells of slightly less and more volume with the shape and atoms relaxed, at 0 K", "program": "dft", "known_error": "In our tests of r²SCAN on nine mostly stiff crystals without moments, the gap's dE/d ln V was on average 1.0 eV from the measured one and its dE/dP 7 meV per GPa, though a soft crystal's error per GPa can be many times that, and those tests say nothing of a magnet's slopes."}, "notes": ["The slopes leave out spin–orbit coupling, which can change them.", "The remaining notes are on the crystal's structure and ground state.", "The magnetic orders were compared without spin–orbit coupling, which is strong on Ru, and can change which is lowest.", "r²SCAN can choose the wrong magnetic order, or give one to a crystal that really has none."], "caution": "The crystal's structure or ground state is in some doubt; see the notes after the results.", "values": {"gap_slope_with_pressure_meV_per_GPa": null, "gap_slope_with_log_volume_eV": null, "least_direct_gap_slope_with_log_volume_eV": null, "log_moment_slope_with_log_volume": null, "hydrostatic_bulk_modulus_GPa": null}, "structure": {"cell": {"a": 9.793, "b": 5.651, "c": 6.013, "beta": 122.76}, "sites": [["Ca", "2a", 0, 0, 0], ["Bi", "4c", 0.2404, 0.0406, 0.6971], ["Ru", "2b", 0, 0.4852, 0.5], ["O", "4c", 0.0726, 0.7205, 0.3312], ["O", "4c", 0.082, 0.2517, 0.3394], ["O", "4c", 0.2183, 0.4445, 0.8124]], "relaxed_in": "r²SCAN", "starting_structure": "a calculated one from the Alexandria database"}, "ground_state": {"method": "r²SCAN", "program": "dft", "energy_above_hull_meV_per_atom": 70, "band_gap_eV": 0.81, "band_gap_with_spin_orbit_eV": 0.75, "magnetic_order": "antiferromagnetic"}, "notes_on_the_results": {"notes": ["Under pressure the cell's shape doesn't follow smoothly, so the numbers that follow may be far off, and don't count as results. With 2% less and more volume (steps of 0.02 in ln V), and the shape and atoms relaxed, in the same magnetic order, the pressure changes by +1.21 and −1.05 GPa, which is a bulk modulus of 56.3 GPa. Each 1% of volume changes a by 0.19%, b by 0.49% and c by 0.40%, and the angles too. The r²SCAN gap changes by −23 meV when squeezed and by −23 meV when stretched. Those make no single slope. The squeezed side alone gives a dE/d ln V of 1.16 eV and the stretched side −1.16, and neither counts as a result. The least direct gap changes by +71 meV when squeezed and by −52 meV when stretched. Those make no single slope. The squeezed side alone gives a dE/d ln V of −3.54 eV and the stretched side −2.58, and neither counts as a result. The integral of the spin density's size, which is 0.21 μB per atom, changes by +0.01% when squeezed and by −0.04% when stretched, so d ln m/d ln V is −0.01.", "The remaining notes are on the crystal's structure and ground state.", "The crystal's relaxation began in space group R3 with 10 atoms in the primitive cell, and didn't keep that symmetry.", "Without a U, the gap in r²SCAN of a compound with moments on an open d shell can be several times too narrow."]}, "run_times": {"this_property": ["r²SCAN relaxation in a fixed cell, 11 runs (20 atoms, 168 k-points, spin-polarised): from 48 s (1 step) to 2.2 min (7 steps) on 16 vCPUs (AMD EPYC), summing to 19 min.", "r²SCAN single point with band energies, 3 runs (20 atoms, 168 k-points, spin-polarised): from 52 s (bands at 65 k-points) to 71 s (bands at 97 k-points) on 16 vCPUs (AMD EPYC), summing to 3.1 min.", "Together these used 5.8 vCPU-hours."]}}